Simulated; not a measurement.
{"formula": "Sc3Mn4Ge4", "space_group": "Immm", "property": "altermagnetism and spin splitting", "method": {"name": "r²SCAN", "program": "dft", "known_error": "Its classing of a given order agreed with a second analysis for all 137 antiferromagnets in our tests, so it is as sure as the calculated order and structure."}, "notes": ["The remaining notes are on the crystal's structure and ground state.", "r²SCAN can give a metal moments that are too large, or that the real one lacks, and can choose the wrong order.", "r²SCAN's large moments on Mn made several metals' volumes over 5% too large in our tests."], "structure": {"cell": {"a": 4.018, "b": 7.019, "c": 13.316}, "sites": [["Sc", "2a", 0, 0, 0], ["Sc", "4j", 0.5, 0, 0.3778], ["Mn", "8l", 0, 0.306, 0.3244], ["Ge", "4h", 0, 0.1891, 0.5], ["Ge", "4i", 0, 0, 0.2208]], "relaxed_in": "r²SCAN", "starting_structure": "a calculated one, made by putting other elements into a structure from the Materials Project or the Crystallography Open Database and relaxing it with the learned potential PET-OMat"}, "values": {"is_altermagnet": false, "largest_spin_moment_within_a_sphere_μB": 3.46, "best_other_order_less_best_altermagnet_meV_per_magnetic_atom": -49}, "ground_state": {"method": "r²SCAN", "program": "dft", "energy_above_hull_meV_per_atom": 10, "magnetic_order": "antiferromagnetic"}, "notes_on_the_results": {"notes": ["In the calculated order, spins are parallel out to 2.72 Å, and opposed in all of the Mn–Mn pairs at 2.93 Å and in none at 4.02 Å. The real crystal's pattern can be another.", "It isn't an altermagnet, since an inversion takes one spin's atoms to the other's, which makes the two spins' bands the same at every k-point. Of the orders that were searched, the best altermagnet lies 49 meV per Mn higher. That compares the best order of each sort on the structure and k-points of the search's rougher runs, and so leaves out what each gains by relaxing."]}}